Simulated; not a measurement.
{"material": "amorphous Al₀.₉P₀.₁O₁.₆ on 4H-SiC", "family": "amorphous insulators on GaN and silicon carbide", "design": {"channel": "4H-SiC", "host": "Al", "guest": "P", "share": 0.1, "nitrogen": 0}, "what": "one cell of amorphous Al₀.₉P₀.₁O₁.₆", "formula": "Al43O77P5", "method": "Quenched from the melt with the learned potential PET-MAD, which also gave the vibrations, and relaxed with its cell in r²SCAN (our DFT code). The gap with vibrations is from one snapshot, so its difference from the gap at rest is noisy. A gap is at Γ. It passes over one filled level for every 20 anions, and up to as many empty ones that are spread over fewer than ten atoms. Our DFT code is version 0.2.0, and VASP is version 6.6.1, in our patched build r10. PET-MAD gives forces in two ways, as the gradient of its energy and by a quicker direct prediction, which needn't agree with it. This cell was quenched with the gradient, and the glasses in the method's own check against measurements with the direct forces. The optical permittivity is from r²SCAN in VASP.", "check_against_measurements": {"summary": "Barriers for holes were compared with 18 photoemission values from three groups, mostly of simple oxides on GaN. A change of insulator within one group's values was 0.63 eV off, against 1.03 eV for predicting no change, but among the metal oxides alone it was hardly better than predicting no change. Barriers for electrons failed the same check (1.6 eV off, no better than no change), and oxynitrides, the interface's own dipole and the other properties are unchecked.", "properties": {"barrier for holes": {"bar": "missed, with an error in a change of 0.63 eV, where 0.5 was allowed and predicting no change gives 1.03", "least_change_taken_as_resolved": "0.65 eV"}}, "failed": {"barrier for electrons": "an error in a change of 1.63 eV, against a bar of 0.50 and 1.60 for predicting no change"}}, "known_limit": "Against 12 measured cases on GaN and SiC, ten of this method's conduction edges were within about 0.8 eV, as often high as low. MgO's was about 3 eV too low, and that of an oxide of Al and Ti 1.5 eV too high. So a change in the barrier for electrons between insulators was no better than predicting none.", "caveats": ["By our own rule, a cell is partly crystallised if its cations' strongest Bragg peak is over half a perfect crystal's. Glassy ones have 0.15 to 0.4 of it, and some lie between.", "The hybrid's gaps of these glasses can miss those of real films by about 2 eV either way. Silica's is 9.9 eV against a measured 8.9 (Afanas'ev and Stesmans, 2000), and MgO's barriers on GaN are 2.3 eV for holes and 0.1 for electrons, against a measured 1.2 and 2.8 (Supardan and colleagues, 2019)."], "quench_ps": 13.8, "partly_crystallised": false, "density_g_cm3": 2.681, "optical_permittivity_zz": 2.483, "gap_ev": {"r2scan": 4.362, "hse06": 5.436, "dielectric_dependent_pbe0": 7.695, "dielectric_dependent_pbe0_with_vibrations": 7.534}, "cations": {"Al": {"anions_around": 4.372, "median_bond_angstrom": 1.788}, "P": {"anions_around": 4.0, "median_bond_angstrom": 1.529}}, "largest_force_left_ev_angstrom": 0.041, "structure_from_learned_potential": {"lattice_angstrom": [[11.658, 0.0, 0.0], [0.0, 11.658, 0.0], [0.0, 0.0, 11.658]], "sites_fractional": [["O", 0.4612, 0.2168, 0.6825], ["O", 0.0971, 0.2419, 0.8399], ["O", 0.1307, 0.8382, 0.5901], ["O", 0.4336, 0.2668, 0.1028], ["O", 0.5691, 0.2611, 0.4879], ["O", 0.4854, 0.5019, 0.04], ["O", 0.0027, 0.4082, 0.38], ["Al", 0.9135, 0.972, 0.88], ["O", 0.7682, 0.7341, 0.2721], ["O", 0.6216, 0.6321, 0.6989], ["O", 0.0231, 0.6137, 0.5136], ["O", 0.1732, 0.9829, 0.398], ["O", 0.4754, 0.3629, 0.8343], ["O", 0.2175, 0.1246, 0.022], ["Al", 0.2897, 0.737, 0.9546], ["O", 0.9829, 0.7821, 0.1379], ["Al", 0.8924, 0.1037, 0.6318], ["Al", 0.751, 0.0386, 0.0668], ["P", 0.6268, 0.7346, 0.7784], ["P", 0.6418, 0.3713, 0.5072], ["O", 0.0868, 0.4876, 0.8314], ["Al", 0.4776, 0.4042, 0.1565], ["Al", 0.0118, 0.3134, 0.2574], ["Al", 0.3798, 0.8706, 0.1401], ["Al", 0.1714, 0.3665, 0.8419], ["P", 0.6768, 0.6525, 0.2258], ["Al", 0.7364, 0.3904, 0.2633], ["O", 0.7263, 0.5327, 0.2288], ["O", 0.1963, 0.5852, 0.6532], ["Al", 0.5091, 0.2005, 0.829], ["Al", 0.4548, 0.8489, 0.5818], ["Al", 0.4947, 0.1446, 0.5542], ["O", 0.0913, 0.035, 0.2094], ["O", 0.8186, 0.2138, 0.774], ["Al", 0.3114, 0.6401, 0.7329], ["P", 0.2849, 0.2351, 0.4745], ["Al", 0.5788, 0.2115, 0.098], ["O", 0.2437, 0.7654, 0.8081], ["O", 0.092, 0.4099, 0.5847], ["O", 0.3496, 0.0131, 0.187], ["Al", 0.6395, 0.9889, 0.6795], ["O", 0.7687, 0.0159, 0.6136], ["Al", 0.2128, 0.88, 0.7178], ["O", 0.0185, 0.1993, 0.3578], ["P", 0.2564, 0.4058, 0.3018], ["O", 0.024, 0.2451, 0.1141], ["Al", 0.8728, 0.8372, 0.2288], ["O", 0.5736, 0.4835, 0.5047], ["O", 0.5309, 0.9994, 0.5743], ["O", 0.7041, 0.9587, 0.3832], ["Al", 0.1293, 0.7321, 0.1833], ["Al", 0.0075, 0.7319, 0.9972], ["O", 0.7512, 0.7596, 0.8102], ["Al", 0.0711, 0.5427, 0.3934], ["Al", 0.2924, 0.0236, 0.93], ["O", 0.4064, 0.5097, 0.6472], ["O", 0.5851, 0.8487, 0.7209], ["O", 0.3647, 0.1336, 0.476], ["O", 0.8627, 0.3389, 0.2069], ["Al", 0.0417, 0.5386, 0.6636], ["O", 0.518, 0.8675, 0.2399], ["O", 0.7028, 0.3614, 0.623], ["Al", 0.0256, 0.0433, 0.3687], ["Al", 0.0306, 0.2971, 0.4915], ["O", 0.9004, 0.4655, 0.7265], ["O", 0.6127, 0.3351, 0.188], ["O", 0.7708, 0.923, 0.1547], ["O", 0.7305, 0.3706, 0.4098], ["Al", 0.3225, 0.2315, 0.0083], ["Al", 0.5157, 0.611, 0.5885], ["O", 0.3386, 0.3395, 0.5356], ["O", 0.4109, 0.718, 0.6523], ["O", 0.3914, 0.1373, 0.9056], ["O", 0.55, 0.742, 0.5014], ["O", 0.7724, 0.0037, 0.919], ["Al", 0.0805, 0.1119, 0.0839], ["O", 0.9847, 0.6814, 0.7075], ["O", 0.6493, 0.6813, 0.0995], ["Al", 0.9435, 0.4826, 0.8742], ["O", 0.8734, 0.8155, 0.5379], ["Al", 0.891, 0.7177, 0.8122], ["O", 0.6155, 0.0945, 0.7839], ["O", 0.1544, 0.7076, 0.029], ["Al", 0.4135, 0.3614, 0.6928], ["O", 0.6084, 0.2174, 0.9506], ["O", 0.0125, 0.0493, 0.9644], ["O", 0.2685, 0.3729, 0.731], ["Al", 0.9992, 0.7522, 0.5712], ["O", 0.563, 0.6533, 0.2928], ["Al", 0.2405, 0.4515, 0.5973], ["O", 0.5574, 0.7116, 0.8875], ["O", 0.3688, 0.4485, 0.2498], ["Al", 0.5228, 0.6542, 0.024], ["O", 0.2828, 0.2773, 0.3448], ["O", 0.3447, 0.5953, 0.8801], ["Al", 0.7299, 0.1539, 0.8761], ["O", 0.9491, 0.0426, 0.5038], ["O", 0.0955, 0.6304, 0.2792], ["O", 0.1664, 0.2109, 0.5173], ["O", 0.1591, 0.3874, 0.2189], ["O", 0.24, 0.8283, 0.214], ["O", 0.9303, 0.9238, 0.3334], ["O", 0.2765, 0.367, 0.9605], ["O", 0.8003, 0.1755, 0.0353], ["Al", 0.6437, 0.9553, 0.2506], ["Al", 0.8308, 0.9408, 0.4705], ["O", 0.3252, 0.8924, 0.9875], ["Al", 0.3953, 0.4587, 0.9201], ["Al", 0.0799, 0.101, 0.8304], ["O", 0.1957, 0.0023, 0.8126], ["Al", 0.2442, 0.8956, 0.4964], ["O", 0.3717, 0.8372, 0.434], ["O", 0.9578, 0.8312, 0.892], ["O", 0.2238, 0.4814, 0.4058], ["Al", 0.8381, 0.3343, 0.6855], ["O", 0.3224, 0.9277, 0.6257], ["O", 0.9234, 0.6249, 0.9292], ["O", 0.9214, 0.2513, 0.5881], ["Al", 0.8882, 0.2919, 0.0646], ["Al", 0.4985, 0.7764, 0.3644], ["O", 0.8765, 0.3905, 0.9617], ["O", 0.9672, 0.036, 0.7511], ["Al", 0.2235, 0.9764, 0.2538], ["O", 0.401, 0.7255, 0.0725], ["O", 0.6228, 0.0758, 0.1483]]}, "structure_after_r2scan": {"lattice_angstrom": [[11.71, -0.191, 0.126], [-0.191, 11.49, -0.098], [0.126, -0.098, 11.729]], "sites_fractional": [["O", 0.4597, 0.218, 0.6822], ["O", 0.0965, 0.2403, 0.845], ["O", 0.126, 0.8387, 0.5894], ["O", 0.4312, 0.2674, 0.1004], ["O", 0.5736, 0.258, 0.4883], ["O", 0.4864, 0.5049, 0.0395], ["O", 0.0044, 0.4063, 0.3821], ["Al", 0.9064, 0.9686, 0.881], ["O", 0.7632, 0.7374, 0.2733], ["O", 0.6227, 0.6354, 0.6967], ["O", 0.0261, 0.6127, 0.5148], ["O", 0.1738, 0.9821, 0.3967], ["O", 0.4763, 0.3677, 0.8328], ["O", 0.2148, 0.1217, 0.0218], ["Al", 0.2905, 0.7381, 0.9541], ["O", 0.9822, 0.7801, 0.1397], ["Al", 0.8941, 0.1017, 0.6344], ["Al", 0.747, 0.0368, 0.0642], ["P", 0.6324, 0.7368, 0.7807], ["P", 0.6447, 0.3731, 0.5075], ["O", 0.0917, 0.4883, 0.8329], ["Al", 0.4802, 0.4063, 0.1544], ["Al", 0.0093, 0.3105, 0.2594], ["Al", 0.3807, 0.8738, 0.1397], ["Al", 0.173, 0.3671, 0.8452], ["P", 0.6739, 0.6533, 0.2228], ["Al", 0.7349, 0.3919, 0.2605], ["O", 0.7236, 0.5336, 0.2193], ["O", 0.1998, 0.5868, 0.6533], ["Al", 0.5093, 0.2047, 0.8279], ["Al", 0.4467, 0.8504, 0.5748], ["Al", 0.4928, 0.1431, 0.5549], ["O", 0.0941, 0.0329, 0.21], ["O", 0.818, 0.2143, 0.7726], ["Al", 0.3146, 0.6413, 0.7346], ["P", 0.287, 0.2347, 0.4724], ["Al", 0.5732, 0.2082, 0.0982], ["O", 0.244, 0.7659, 0.8084], ["O", 0.0949, 0.4086, 0.5843], ["O", 0.3542, 0.0179, 0.1884], ["Al", 0.6385, 0.9911, 0.6782], ["O", 0.7684, 0.0151, 0.6112], ["Al", 0.2086, 0.8763, 0.7166], ["O", 0.0177, 0.1964, 0.3581], ["P", 0.2588, 0.4042, 0.3006], ["O", 0.0197, 0.2402, 0.1174], ["Al", 0.8712, 0.8396, 0.2272], ["O", 0.5731, 0.482, 0.5112], ["O", 0.5285, 0.9967, 0.5766], ["O", 0.7065, 0.9621, 0.3839], ["Al", 0.1272, 0.7318, 0.1823], ["Al", 0.0086, 0.7321, 0.9981], ["O", 0.7574, 0.7554, 0.8124], ["Al", 0.0757, 0.5424, 0.3938], ["Al", 0.2895, 0.0221, 0.9272], ["O", 0.4055, 0.5138, 0.6505], ["O", 0.5965, 0.8529, 0.7314], ["O", 0.3659, 0.1333, 0.4743], ["O", 0.8626, 0.3395, 0.2086], ["Al", 0.0452, 0.5404, 0.6617], ["O", 0.5172, 0.8681, 0.2424], ["O", 0.708, 0.3646, 0.6196], ["Al", 0.0279, 0.0409, 0.3712], ["Al", 0.0323, 0.2949, 0.49], ["O", 0.9053, 0.4654, 0.7278], ["O", 0.6099, 0.334, 0.1883], ["O", 0.7737, 0.9272, 0.1554], ["O", 0.7299, 0.3786, 0.4067], ["Al", 0.3204, 0.2323, 0.0075], ["Al", 0.517, 0.6154, 0.5897], ["O", 0.3404, 0.3416, 0.535], ["O", 0.4157, 0.7246, 0.6575], ["O", 0.3883, 0.1396, 0.902], ["O", 0.545, 0.7437, 0.4968], ["O", 0.7649, 0.0005, 0.9165], ["Al", 0.0779, 0.1075, 0.0857], ["O", 0.9867, 0.6837, 0.7074], ["O", 0.6496, 0.6877, 0.0995], ["Al", 0.9487, 0.4786, 0.8739], ["O", 0.8691, 0.8099, 0.5348], ["Al", 0.894, 0.7124, 0.8158], ["O", 0.6143, 0.1003, 0.7805], ["O", 0.1534, 0.7078, 0.0287], ["Al", 0.4135, 0.3634, 0.6933], ["O", 0.6053, 0.2184, 0.9515], ["O", 0.0061, 0.0469, 0.9669], ["O", 0.2683, 0.3701, 0.7316], ["Al", 0.9933, 0.7516, 0.5705], ["O", 0.5589, 0.6486, 0.2895], ["Al", 0.2422, 0.4498, 0.6016], ["O", 0.5617, 0.711, 0.889], ["O", 0.3705, 0.4509, 0.247], ["Al", 0.524, 0.6593, 0.0249], ["O", 0.288, 0.2762, 0.3437], ["O", 0.3454, 0.5978, 0.8806], ["Al", 0.7277, 0.1557, 0.8769], ["O", 0.9543, 0.0384, 0.5082], ["O", 0.0957, 0.6285, 0.2783], ["O", 0.1671, 0.2087, 0.513], ["O", 0.1623, 0.38, 0.2199], ["O", 0.2399, 0.8298, 0.2123], ["O", 0.9291, 0.9233, 0.3345], ["O", 0.2771, 0.3685, 0.961], ["O", 0.7964, 0.1758, 0.0311], ["Al", 0.6453, 0.9578, 0.2536], ["Al", 0.8305, 0.9384, 0.471], ["O", 0.3265, 0.8946, 0.9873], ["Al", 0.3969, 0.4625, 0.9211], ["Al", 0.0775, 0.0973, 0.8341], ["O", 0.1912, 0.999, 0.8136], ["Al", 0.2401, 0.8956, 0.4946], ["O", 0.3664, 0.8321, 0.433], ["O", 0.958, 0.8305, 0.8962], ["O", 0.226, 0.4822, 0.4035], ["Al", 0.8385, 0.3337, 0.6831], ["O", 0.3174, 0.9281, 0.6224], ["O", 0.9258, 0.6213, 0.9298], ["O", 0.9212, 0.2497, 0.5863], ["Al", 0.8895, 0.2899, 0.0664], ["Al", 0.4938, 0.7729, 0.3614], ["O", 0.8823, 0.3877, 0.9644], ["O", 0.9634, 0.0341, 0.754], ["Al", 0.2255, 0.9799, 0.2525], ["O", 0.4016, 0.7289, 0.0714], ["O", 0.6208, 0.0735, 0.1477]]}, "run_times": ["r²SCAN and HSE06 on the channel's crystal in our DFT code (8 atoms): 8 s on 16 vCPUs (Intel Xeon).", "melt and quench of the insulator on the channel with PET-MAD, 10 runs (294 atoms): 585 to 1,849 s each on 16 vCPUs (AMD EPYC, Intel Xeon).", "r²SCAN relaxation of the stack in our DFT code, 10 runs (390 atoms): 152 to 648 s each on 16 vCPUs (Intel Xeon).", "melt, quench and vibrations of the glass with PET-MAD, on its energy's gradient, 6 runs (125 atoms): 3,792 to 4,442 s each on 4 vCPUs (AMD EPYC).", "r²SCAN relaxation of the glass in our DFT code, 6 runs (125 atoms): 90 to 235 s each on 16 vCPUs (AMD EPYC, Intel Xeon).", "levels of the glass in our DFT code, once with HSE06 and twice with dielectric-dependent PBE0, 6 runs (125 atoms): 140 to 369 s each on 16 vCPUs (AMD EPYC, Intel Xeon)."]}